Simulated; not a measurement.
{"material": "amorphous SiO₂/largely crystalline HfO₂ with an oxide layer of 50% Dy and 50% Y", "family": "dipole layers between amorphous silica and largely crystalline hafnia", "design": {"dopant": "Dy", "codopant": "Y", "share": 50}, "added_cations_1e14_per_cm2": {"Dy": 3.63, "Y": 3.63}, "method": "Learned potentials made this structure. NEP89 quenched the two films, and PET-MAD relaxed them, and then, with every mass set to 25 u, melted the middle of the stack at 5000 K, held it at 3200 K for 4.5 ps, cooled it to 1400 K in 9 ps and then to 100 K, and relaxed it. r²SCAN in our DFT code at 500 eV (PAW, Γ point, dipole correction) then relaxed it for up to 12 steps, towards 0.12 eV/Å. Atoms tagged 0 stayed where the potentials put them, and those tagged 2 moved as one body. The undoped stacks' and crystalline oxides' values were calculated beforehand in our DFT code, with the same PAW files. A threshold shift is the vacuum step of a blank, which is the same stack with a layer of HfO₂, less this stack's. The learned potential is poor for open 4f shells, so it melted Y in place of Dy, and only the DFT relaxation tells the two apart. There Dy is trivalent, with its 4f electrons held in the core, so their levels are left out of the gap.", "check_against_measurements": "This method missed its check: for six elements, differences between mean shifts were 0.32 V off, where 0.25 was allowed and predicting no change gives 0.44. That supports a large change's direction, and not its size. The other quantities are unchecked. Measured with Dy alone, in other stacks: about −0.25 V from a 1 nm cap, of which an unknown share reached the interface (Van Elshocht et al., Journal of Vacuum Science and Technology B 27, 209, 2009). Measured with Y alone, in other stacks: −0.14 V for 0.1 nm of its oxide, and −0.22 V for 0.7 nm (Zheng et al., IEEE Transactions on Electron Devices, 2022).", "limits": "There is no silicon channel, gate metal or fixed charge, and the layer was put at the interface by hand. The potentials have no explicit long-range electrostatics. PET-MAD's energies favour large dipoles more than r²SCAN's do, so it probably exaggerates differences between layers. The slab's free faces can set its gap. The melt's height is fixed by an assumed volume for each oxide, which the added thickness mostly repeats.", "note": "This is one small glass. Its step scatters from glass to glass by 0.6 to 1.2 V, depending on the layer, so only the mean of many is a prediction. A state's shares are as our DFT code divides it among the atoms, and another division would give other shares.", "caution": "Some of these results are doubtful; see the notes after them.", "zero_of_the_shifts": "The blank only adds HfO₂ to HfO₂, which should shift nothing, yet its vacuum step lies 0.26 ± 0.05 V from that of the stack with no layer, for an unknown cause. So the zero of these shifts is unsure by about that much, and those from the blank were mostly more negative than the measured ones.", "threshold_shift_of_all_cells_V": {"mean": -0.301, "standard_error": 0.07, "cells": 128, "mean_from_the_stack_with_no_layer": -0.036}, "r2SCAN": {"vacuum_step_hafnia_less_silica_eV": -2.029, "slab_gap_eV": 4.116, "highest_filled_state_shares": {"O": 0.94, "Si": 0.0, "Hf": 0.02, "Dy": 0.0, "Y": 0.03}, "lowest_empty_state_shares": {"O": 0.39, "Si": 0.0, "Hf": 0.6, "Dy": 0.0, "Y": 0.01}, "threshold_shift_V": 0.739, "largest_force_left_eV_per_angstrom": 0.085, "dopants": {"Dy": {"effective_coordination_number": 4.73, "oxygen_bond_angstrom": 2.232, "share_of_its_oxygens_on_Si": 0.58, "share_of_its_oxygens_on_Hf": 0.42}, "Y": {"effective_coordination_number": 5.24, "oxygen_bond_angstrom": 2.286, "share_of_its_oxygens_on_Si": 0.3, "share_of_its_oxygens_on_Hf": 0.7}}, "Si_O_Si_bridges": 42, "oxygens_on_one_Si": 12, "O_O_bonds": 0}, "structure_from_the_learned_potentials": {"cell_angstrom": [10.5, 10.5, 30.0], "elements": "O Si O Si O O O Si Si Si Si O O O O O O O Si O O O O O O O O Si Si O O O Si Si Si Si O O O O O Si O Si Si O O Si O O O Si Si Si O O Si O O O O O O O O O O Si Si O O Si O O O Hf Hf O O O O Hf Hf O O Hf O O O Hf Hf O Hf O O O O O O Hf Hf Hf O Hf Hf O O O O O O O O O Hf Hf Hf O O O O Hf Hf O O O Hf O O Hf O Hf Hf O Hf O O O O Hf O O O O O O O O O Dy Y Dy Y O Y Y O Dy O O Dy O O O", "tags": "00011100100010000111001100100010110000110000111000011111110011111011111012211122112222122111112111222211121111111112222122222211112121212212222211111111111111111111", "positions_angstrom": [[5.39, 8.342, 6.103], [2.246, 3.444, 6.186], [2.34, 6.485, 8.171], [3.597, 9.039, 11.055], [8.986, 5.253, 10.878], [5.795, 10.041, 13.828], [1.194, 2.421, 5.469], [0.856, 8.887, 6.685], [7.802, 4.322, 10.337], [4.861, 2.137, 6.801], [2.404, 6.354, 6.541], [0.125, 1.775, 7.794], [1.043, 0.034, 12.084], [1.341, 10.381, 6.247], [5.27, 7.155, 8.418], [6.27, 3.005, 6.813], [5.158, 4.375, 8.661], [3.633, 3.628, 10.65], [9.345, 0.89, 14.232], [4.714, 7.549, 14.413], [3.773, 2.955, 5.894], [7.704, 4.504, 8.697], [7.762, 1.176, 14.792], [3.682, 6.392, 16.451], [3.962, 6.274, 6.173], [1.108, 8.76, 8.282], [2.508, 8.053, 10.38], [6.443, 4.4, 7.666], [5.823, 9.786, 6.716], [7.312, 9.922, 6.127], [7.386, 0.143, 10.464], [1.628, 7.661, 5.946], [3.808, 6.223, 14.835], [7.098, 1.646, 10.869], [0.986, 2.712, 8.774], [5.941, 8.342, 9.274], [6.418, 5.698, 6.674], [5.719, 9.681, 8.345], [3.283, 0.089, 10.695], [9.058, 10.419, 12.953], [4.353, 1.982, 8.352], [0.433, 1.247, 6.29], [5.031, 0.62, 6.243], [8.786, 10.09, 6.68], [10.189, 9.588, 12.107], [5.089, 8.572, 10.628], [3.554, 9.884, 15.146], [1.553, 7.498, 9.184], [9.752, 8.802, 6.417], [9.444, 0.815, 5.828], [1.853, 4.984, 5.851], [2.105, 1.052, 11.288], [0.052, 5.173, 10.468], [4.442, 9.114, 14.037], [9.698, 9.396, 10.579], [2.535, 1.961, 12.56], [6.376, 1.058, 13.867], [5.654, 2.221, 10.42], [0.121, 3.906, 9.421], [8.699, 10.322, 8.295], [7.532, 8.232, 9.55], [6.524, 4.597, 11.279], [6.841, 7.41, 16.546], [0.356, 6.618, 9.773], [1.474, 1.789, 10.014], [2.088, 3.343, 7.785], [0.921, 4.967, 11.784], [8.378, 9.625, 9.701], [4.581, 3.106, 9.492], [8.221, 2.713, 10.476], [6.872, 1.676, 12.466], [5.295, 6.881, 6.816], [6.214, 0.581, 20.916], [7.75, 0.542, 24.527], [7.421, 9.292, 22.714], [4.629, 5.701, 20.476], [6.465, 9.219, 20.238], [0.491, 7.521, 20.56], [10.19, 0.547, 24.476], [4.893, 9.298, 22.518], [2.483, 2.772, 15.044], [2.272, 4.042, 19.002], [1.059, 4.042, 23.002], [2.498, 4.041, 24.529], [4.94, 7.547, 24.476], [8.895, 5.792, 24.102], [8.95, 3.849, 20.085], [7.749, 4.042, 24.531], [2.172, 2.292, 22.715], [10.316, 2.293, 20.366], [5.18, 7.374, 17.474], [5.884, 9.145, 18.404], [7.256, 4.496, 19.05], [9.402, 0.837, 19.384], [2.499, 0.541, 24.529], [6.491, 2.542, 18.958], [5.088, 1.442, 16.648], [0.932, 4.124, 20.856], [7.422, 2.293, 22.715], [3.644, 5.791, 24.104], [3.645, 9.29, 24.102], [6.309, 4.044, 23.004], [10.232, 4.917, 14.793], [10.116, 5.648, 20.257], [10.206, 9.501, 20.306], [2.171, 9.292, 22.714], [1.017, 2.439, 18.777], [3.003, 6.136, 19.427], [7.558, 4.061, 17.143], [3.701, 3.795, 20.4], [0.687, 5.309, 18.492], [6.132, 4.219, 20.853], [10.396, 7.208, 16.57], [5.7, 5.873, 18.742], [5.073, 2.211, 20.303], [1.058, 0.542, 23.003], [8.895, 2.293, 24.104], [10.19, 4.047, 24.473], [10.144, 2.299, 22.518], [5.868, 7.441, 20.896], [7.75, 7.542, 24.528], [1.059, 7.542, 23.001], [8.895, 9.292, 24.103], [2.499, 7.541, 24.527], [10.143, 9.301, 22.517], [10.143, 5.801, 22.517], [3.734, 0.136, 17.492], [3.517, 3.746, 17.532], [0.85, 0.552, 20.961], [10.45, 0.728, 17.443], [2.172, 5.791, 22.714], [4.202, 3.142, 15.802], [6.309, 7.542, 23.003], [3.908, 1.032, 19.247], [6.308, 0.542, 23.002], [2.345, 6.107, 14.176], [7.422, 5.791, 22.716], [10.19, 7.547, 24.473], [3.46, 8.661, 17.795], [3.644, 2.291, 24.104], [4.894, 2.298, 22.52], [4.939, 4.046, 24.475], [4.94, 0.544, 24.475], [4.893, 5.801, 22.519], [8.572, 10.333, 17.175], [1.952, 0.65, 16.842], [3.546, 9.02, 12.683], [4.569, 4.794, 14.476], [10.279, 2.11, 13.774], [1.656, 7.432, 18.096], [1.877, 0.728, 14.486], [1.118, 3.797, 13.502], [8.562, 8.217, 17.545], [10.344, 0.122, 15.294], [9.649, 4.627, 16.812], [7.411, 1.704, 17.131], [5.286, 2.208, 14.203], [4.999, 3.609, 12.336], [8.66, 6.092, 18.887], [8.354, 8.815, 19.874], [0.367, 6.921, 14.443], [0.41, 9.28, 18.453], [9.571, 2.398, 16.846], [0.012, 8.248, 12.867]]}, "structure_after_r2SCAN": {"cell_angstrom": [10.5, 10.5, 30.0], "elements": "O Si O Si O O O Si Si Si Si O O O O O O O Si O O O O O O O O Si Si O O O Si Si Si Si O O O O O Si O Si Si O O Si O O O Si Si Si O O Si O O O O O O O O O O Si Si O O Si O O O Hf Hf O O O O Hf Hf O O Hf O O O Hf Hf O Hf O O O O O O Hf Hf Hf O Hf Hf O O O O O O O O O Hf Hf Hf O O O O Hf Hf O O O Hf O O Hf O Hf Hf O Hf O O O O Hf O O O O O O O O O Dy Y Dy Y O Y Y O Dy O O Dy O O O", "tags": "00011100100010000111001100100010110000110000111000011111110011111011111012211122112222122111112111222211121111111112222122222211112121212212222211111111111111111111", "positions_angstrom": [[5.39, 8.342, 6.103], [2.246, 3.444, 6.186], [2.34, 6.485, 8.171], [3.613, 9.038, 11.037], [8.99, 5.279, 10.863], [5.897, 9.914, 13.76], [1.194, 2.421, 5.469], [0.856, 8.887, 6.685], [7.829, 4.313, 10.335], [4.861, 2.137, 6.801], [2.404, 6.354, 6.541], [0.125, 1.775, 7.794], [1.085, -0.05, 12.015], [1.341, 10.381, 6.247], [5.27, 7.155, 8.418], [6.27, 3.005, 6.813], [5.158, 4.375, 8.661], [3.712, 3.535, 10.696], [9.428, 0.738, 14.231], [4.77, 7.404, 14.227], [3.773, 2.955, 5.894], [7.704, 4.504, 8.697], [7.84, 1.045, 14.765], [3.869, 6.238, 16.372], [3.962, 6.274, 6.173], [1.108, 8.76, 8.282], [2.52, 8.055, 10.373], [6.443, 4.4, 7.666], [5.823, 9.786, 6.716], [7.312, 9.922, 6.127], [7.477, 0.119, 10.495], [1.628, 7.661, 5.946], [3.904, 6.093, 14.756], [7.185, 1.632, 10.845], [0.986, 2.712, 8.774], [5.941, 8.342, 9.274], [6.418, 5.698, 6.674], [5.719, 9.681, 8.345], [3.318, 0.08, 10.637], [9.126, 10.32, 12.922], [4.353, 1.982, 8.352], [0.433, 1.247, 6.29], [5.031, 0.62, 6.243], [8.786, 10.09, 6.68], [10.253, 9.48, 12.073], [5.108, 8.559, 10.64], [3.687, 9.723, 15.163], [1.553, 7.498, 9.184], [9.752, 8.802, 6.417], [9.444, 0.815, 5.828], [1.853, 4.984, 5.851], [2.125, 1.007, 11.251], [0.06, 5.157, 10.489], [4.531, 9.001, 13.985], [9.732, 9.285, 10.554], [2.563, 1.863, 12.557], [6.459, 0.94, 13.831], [5.767, 2.187, 10.332], [0.121, 3.906, 9.421], [8.699, 10.322, 8.295], [7.533, 8.217, 9.535], [6.554, 4.549, 11.288], [6.843, 7.263, 16.601], [0.393, 6.603, 9.815], [1.48, 1.794, 10.017], [2.088, 3.343, 7.785], [0.886, 4.891, 11.826], [8.413, 9.584, 9.692], [4.637, 3.081, 9.493], [8.304, 2.718, 10.498], [6.891, 1.651, 12.444], [5.295, 6.881, 6.816], [6.216, 0.375, 20.937], [7.719, 0.33, 24.546], [7.391, 9.08, 22.732], [4.655, 5.483, 20.487], [6.469, 9.016, 20.267], [0.503, 7.314, 20.584], [10.16, 0.335, 24.495], [4.863, 9.087, 22.536], [2.575, 2.568, 15.048], [2.296, 3.834, 19.006], [1.029, 3.83, 23.021], [2.468, 3.829, 24.548], [4.91, 7.335, 24.494], [8.865, 5.581, 24.121], [8.977, 3.637, 20.1], [7.719, 3.83, 24.55], [2.142, 2.08, 22.733], [10.346, 2.076, 20.371], [5.204, 7.183, 17.552], [5.848, 9.006, 18.455], [7.293, 4.279, 19.062], [9.426, 0.635, 19.385], [2.469, 0.33, 24.547], [6.508, 2.339, 18.958], [5.116, 1.293, 16.666], [0.948, 3.913, 20.875], [7.391, 2.082, 22.734], [3.614, 5.58, 24.122], [3.615, 9.079, 24.121], [6.279, 3.832, 23.022], [10.32, 4.727, 14.794], [10.135, 5.434, 20.264], [10.208, 9.294, 20.314], [2.141, 9.08, 22.733], [1.058, 2.224, 18.792], [3.052, 5.946, 19.41], [7.608, 3.858, 17.153], [3.731, 3.586, 20.382], [0.71, 5.107, 18.504], [6.154, 4.008, 20.873], [10.426, 6.998, 16.559], [5.742, 5.641, 18.768], [5.093, 1.994, 20.299], [1.028, 0.331, 23.022], [8.865, 2.081, 24.123], [10.16, 3.836, 24.492], [10.114, 2.088, 22.537], [5.868, 7.235, 20.91], [7.72, 7.33, 24.547], [1.029, 7.331, 23.019], [8.864, 9.08, 24.122], [2.469, 7.329, 24.545], [10.113, 9.09, 22.536], [10.113, 5.589, 22.536], [3.78, -0.068, 17.467], [3.496, 3.613, 17.5], [0.851, 0.336, 20.982], [10.493, 0.527, 17.429], [2.141, 5.579, 22.733], [4.268, 2.994, 15.801], [6.279, 7.331, 23.021], [3.925, 0.851, 19.225], [6.278, 0.33, 23.021], [2.396, 5.993, 14.195], [7.392, 5.58, 22.735], [10.16, 7.336, 24.492], [3.451, 8.457, 17.779], [3.614, 2.08, 24.123], [4.864, 2.086, 22.539], [4.909, 3.835, 24.494], [4.91, 0.332, 24.493], [4.863, 5.589, 22.538], [8.605, 10.139, 17.16], [1.996, 0.435, 16.831], [3.561, 9.067, 12.674], [4.613, 4.635, 14.403], [10.389, 1.954, 13.815], [1.656, 7.245, 18.123], [1.957, 0.545, 14.448], [1.219, 3.643, 13.489], [8.614, 8.021, 17.553], [10.406, -0.07, 15.28], [9.707, 4.432, 16.796], [7.446, 1.512, 17.121], [5.36, 2.056, 14.23], [5.09, 3.49, 12.357], [8.681, 5.9, 18.92], [8.355, 8.631, 19.874], [0.4, 6.75, 14.41], [0.406, 9.059, 18.462], [9.627, 2.2, 16.854], [0.107, 8.165, 12.866]]}, "notes_on_the_results": {"known_limit": "Where our DFT code holds a lanthanide's 4f shell in the core, it uses pslibrary's PAW files with an added f projector. That projector was set by agreement with VASP, so a repeat in VASP isn't wholly independent. "}, "run_times": ["melt and quench of 2 cells with the learned potential PET-MAD, 64 runs (164 atoms): 2,441 to 5,552 s each on 4 vCPUs (AMD EPYC, Intel Xeon).", "r²SCAN relaxation in our DFT code, 128 runs (164 atoms): 108 to 2,228 s each on 16 vCPUs (AMD EPYC, Intel Xeon).", "HSE06 single point in our DFT code, 4 runs (164 atoms): 458 to 1,429 s each on 16 vCPUs (AMD EPYC, Intel Xeon)."]}